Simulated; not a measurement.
{"formula": "BaSrOTe", "space_group": "P4/nmm", "property": "spin–orbit splittings at the band edges", "method": {"name": "r²SCAN with spin–orbit coupling", "program": "dft", "known_error": "In our tests on 11 semiconductors with no atom heavier than tellurium, r²SCAN's split-off energies were typically 5% under the measured ones (in Carrier and Wei, arXiv:cond-mat/0403409), while its gaps are usually too narrow, and its spin splittings have had only one test against measurement (Sakano et al., arXiv:1205.3005)."}, "notes": ["The bands, and so the gap, were made self-consistent with spin–orbit coupling, with no atom moved.", "The crystal has an inversion, which with time reversal keeps every level twofold, so no band's spins are split.", "The remaining notes are on the crystal's structure and ground state.", "The gap in r²SCAN+rVV10 is typically 20 to 30% too narrow, by our tests.", "With spin–orbit coupling a gap in r²SCAN+rVV10 is usually too narrow, so it needn't be nearer the real one than the gap without."], "values": {"r²SCAN_gap_without_the_coupling_eV": 1.97, "r²SCAN_gap_with_the_coupling_eV": 1.83, "valence_top_at": "Γ", "conduction_bottom_at": "Γ", "valence_spin_splitting_meV": 0, "valence_spin_splitting_coefficient_α_eV_Å": 0, "conduction_spin_splitting_meV": 0, "conduction_spin_splitting_coefficient_α_eV_Å": 0}, "structure": {"origin_choice": 2, "cell": {"a": 4.876, "c": 9.832}, "sites": [["Ba", "2c", 0.25, 0.25, 0.3284], ["Sr", "2a", 0.75, 0.25, 0], ["O", "2c", 0.25, 0.25, 0.0764], ["Te", "2c", 0.25, 0.25, 0.706]], "relaxed_in": "r²SCAN+rVV10", "starting_structure": "a calculated one from the Open Quantum Materials Database"}, "ground_state": {"method": "r²SCAN+rVV10", "program": "dft", "energy_above_hull_meV_per_atom": 46, "magnetic_order": "none"}, "notes_on_the_results": {"notes": ["Without the coupling, neither edge is a threefold level that lies clear of the other bands, so no split-off energy is given."]}, "run_times": {"this_property": ["r²SCAN single point, 2 runs (8 atoms): 8 s (75 k-points) and 13 s (192 k-points) on 4 vCPUs (AMD EPYC).", "r²SCAN single point with band energies, 2 runs (8 atoms, 75 k-points): 7 s (bands at 10 k-points) and 12 s (bands at 46 k-points) on 4 vCPUs (AMD EPYC).", "r²SCAN+SOC single point with band energies (8 atoms, 75 k-points, with a search for the band edges over many further k-points): 11 s on 16 vCPUs (AMD EPYC).", "Together these used 5.6 vCPU-minutes."]}}